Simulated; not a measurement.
{"series": "A molecule breaks one of a surface atom's bonds (the etchant: F₂; the proton's relay: none; the surface: Si(100)-(2×1), with one F on each dimer atom; the site: 1; the bond: to *SiF (a dimer bond); the atom's end groups: F; the atom's bonds to the solid: 3)", "what_changes": "the strain, in %", "about": "These values are gathered from the members' own records, and the series may have further members that aren't given here. A pair of members is compared in the methods that have both. The methods disagree on it if two put it in opposite orders, each by more than any stated margin, and it's otherwise too close to tell if one is within that margin. Signs are counted likewise. A percentage is null where the mean size is within the margin. Agreement between methods doesn't show that they're right.", "quantities": [{"quantity": "the reaction energy, in eV", "methods_and_checks": ["Plane-wave PAW DFT on slabs in VASP 6.6.1, with no zero-point terms. A learned potential proposed the structures, r²SCAN+rVV10 converged them, and any other method is a single point on those. Where 17 saddles from the same search were set against experiments, mostly for small molecules on silicon and metals, r²SCAN+rVV10's energy from the gas was off by 0.38 eV on average (70% of their mean size), and too low in 16. Against seven measured activation energies of eliminations from silanes, halodisilanes and germanes in the gas, r²SCAN+rVV10 with zero-point terms was off by 0.18 eV on average (8%), and missed our mark on the changes between like reactions (0.28 eV off, or about 100% of their mean size). On those molecules ωB97M-V (7%) and CCSD(T) (5%) met our marks. The highest step of one atom's removal didn't predict the measured activation energies of eight whole etches of Si and SiO₂, and missed our mark. Three of those, all by halogens or their atoms, had a stage for which no path to a stable product was found, and the other five were off by 0.8 eV on average (about 80%). These checks, and any counts of repeated searches, are from calculations in our DFT code, another code. The quickest 26 of 28 steps that were searched afresh in both codes had the same sort of outcome, though in one a search found only a part of the path. Their r²SCAN+rVV10 barriers and other energies differed by a mean 0.018 eV (under 2%), and by at most 0.05 eV but for two reaction energies (0.13 and 0.28 eV), whose searches probably found different products. The other 2 weren't compared. RPBE has no dispersion term, so can put a state that dispersion binds, as it does a large adsorbed molecule, far too high. The methods' agreement is therefore also counted without it."], "members": [{"member": "-2", "note": "Its own record lists a doubt. A search for the etchant's first reaction there has a record of its own.", "r²SCAN+rVV10": -8.41, "HSE06-D3(BJ)": -8.09, "rev-vdW-DF2": -7.84, "RPBE": -7.08}, {"member": "2", "note": "Its own record lists a doubt. A search for the etchant's first reaction there has a record of its own.", "r²SCAN+rVV10": -8.64, "HSE06-D3(BJ)": -8.34, "rev-vdW-DF2": -8.09, "RPBE": -7.43}], "agreement": {"margin": 0.03, "all methods but RPBE": {"on_each_member's_sign": {"agree": 2, "disagree": 0}, "on_each_pair's_order": {"agree": 1, "disagree": 0}}, "all methods": {"on_each_member's_sign": {"agree": 2, "disagree": 0}, "on_each_pair's_order": {"agree": 1, "disagree": 0}}, "HSE06-D3(BJ) against r²SCAN+rVV10": {"on_each_member's_sign": {"agree": 2, "disagree": 0}, "on_each_pair's_order": {"agree": 1, "disagree": 0}, "mean_difference": 0.31, "mean_absolute_difference_as_percent_of_the_mean_size": 3.6, "mean_absolute_difference_in_changes_between_members_as_percent_of_their_mean_size": 8.7}, "rev-vdW-DF2 against r²SCAN+rVV10": {"on_each_member's_sign": {"agree": 2, "disagree": 0}, "on_each_pair's_order": {"agree": 1, "disagree": 0}, "mean_difference": 0.56, "mean_absolute_difference_as_percent_of_the_mean_size": 6.6, "mean_absolute_difference_in_changes_between_members_as_percent_of_their_mean_size": 8.7}, "RPBE against r²SCAN+rVV10": {"on_each_member's_sign": {"agree": 2, "disagree": 0}, "on_each_pair's_order": {"agree": 1, "disagree": 0}, "mean_difference": 1.27, "mean_absolute_difference_as_percent_of_the_mean_size": 14.9, "mean_absolute_difference_in_changes_between_members_as_percent_of_their_mean_size": 52.2}}}]}